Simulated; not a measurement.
{"formula": "ZnGeP2", "space_group": "I-42d", "property": "the band gap in LAK, TASK, mTASK or HLE17, semilocal stand-ins for a hybrid", "method": {"name": "a meta-GGA made for gaps, starting from the crystal as relaxed in r²SCAN", "program": "VASP 6.6.1", "settings": {"functional": "mTASK"}, "run_in": "mTASK", "in_general": "Each meta-GGA is self-consistent on the ground state's structure and magnetic order, without spin–orbit coupling. In our tests against measured gaps, mean errors for s–p semiconductors and wide-gap insulators were: TASK +0.1 and −0.5 eV, mTASK +0.4 and +0.5, LAK −0.2 and −2.4, HLE17 −0.3 and −1.7, and r²SCAN −0.6 and −2.5. All were low for oxides with empty d shells, and TASK averaged −0.7 in oxides and fluorides. VASP gives the levels, and our own scripts find the band edges. Any check in GPAW calls Libxc through a wrapper of our own for LAK and HLE17, and makes some of its PAW files afresh."}, "values": {"band_gap_in_mTASK_in_eV": 2.01, "excess_of_the_least_direct_gap_over_the_band_gap_in_mTASK_in_eV": 0.36}, "structure": {"cell": {"a": 5.447, "c": 10.73}, "sites": [["Zn", "4a", 0, 0, 0], ["Ge", "4b", 0, 0, 0.5], ["P", "8d", 0.2542, 0.25, 0.125]], "relaxed_in": "r²SCAN", "starting_structure": "a measured one from the Crystallography Open Database"}, "notes_on_the_results": {"notes": ["Band gap in mTASK, by VASP, on the structure that r²SCAN gave: 2.01 eV, indirect, from Γ to a point near k = (0.14, 0, 1). The least direct gap is 2.38 eV, at Γ. Here k is in the reciprocal axes of the conventional cell.", "Band gap in r²SCAN itself, by our DFT code in the ground state: 1.43 eV, indirect, from Γ to a point near k = (0.14, 0, 1)."]}, "run_times": {"this_calculation": ["VASP, mTASK ground state and band-edge search (8 atoms, 75 k-points): 1.9 min on 16 vCPUs (Intel Xeon)."]}}